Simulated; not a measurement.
{"defect": "a vacancy of O", "passivant": "NH", "place": "1.1 Å into the amorphous HfO₂ from interface 1, monolayer MoS₂ under amorphous HfO₂", "stack": "amorphous HfO₂ on monolayer MoS₂", "series": ["the passivants of one O vacancy (at O160, a vacancy of O) in a stack of amorphous HfO₂ on monolayer MoS₂, by the passivant", "NH, at the vacancy that O160 leaves in a stack of amorphous HfO₂ on monolayer MoS₂, and in stacks of the same bonding, by the sheet's metal"], "model": "The clean cell has 198 atoms and is 12.7 × 11.0 Å in the plane. It repeats 6 Å of monolayer MoS₂ and 13 Å of amorphous HfO₂, with no vacuum. The periodic stack alternates unstrained monolayer MoS₂ with amorphous HfO₂, whose outermost O atoms are 11 Å apart, across van der Waals gaps. One S atom has a weak bond of 2.9 Å to an exposed Hf. The oxide's faces have 2.9 hydroxyl groups per nm². The oxide was melted and quenched alone, between flat walls, on the learned potential NEP89, and then annealed on the learned potential PET-MAD, while a restraint kept the film from polarising along the normal. This one was chosen from 8 that r²SCAN+rVV10 relaxed, by their energies, gaps, built-in fields and odd coordinations. r²SCAN+rVV10 aged it by keeping whichever of 252 local disturbances lowered it without ordering the glass further, and relaxed its atoms and its period. It is one model of many possible local structures.", "method": "Plane-wave PAW DFT in our DFT code, with waves that fade out about a cutoff of 510 eV and end at 561, the one k-point (¼, ¼, ¼) and 0.01 eV of Gaussian smearing. The meta-GGA r²SCAN and the screened hybrid HSE06 each relaxed all the atoms, at a fixed lattice. In this stack r²SCAN has rVV10 and HSE06 has D3(BJ), and the others have no dispersion. In the model that corrects for periodic images, the sheet has its bulk crystal's permittivities over one layer's spacing, and a further 0.6 Å of vacuum, with smoothed edges, parts it from the insulator on each side. That width was fitted to the far atoms' potentials in 58 charged states of such stacks with glasses, and in five with h-BN. The learned potential PET-MAD, which knows no charge, relaxed 58 starts of the bare defect and 82 with the passivant, and proposed their forms. Rough neutral single points, and then the relaxed states' orbitals, suggested which charges could be stable with the Fermi level between about -0.8 and 3.7 eV on HSE06's scale below. No charge past ±4 was tried, nor past ±2 in a cell that differs from the clean one only by an O atom or an added H. This case is an exception, as its search went on to +6. r²SCAN relaxed the likeliest forms, and any that were built by rule, with the charge +2, +1 or 0 when bare and +6, +5, +4, +3, +2, +1 or 0 with the passivant. In each charge that the bare defect or the passivated one held, it also relaxed any new form among the lowest two that another learned potential found from those forms and 32 or more distortions. For the bare and the passivated defect that search had two rounds, whose starts and forms are counted together, repeats included. The second had more and other distortions, and handed up to twice as many forms to r²SCAN. There were also starts with the guest bonded to nearby O atoms, as nitrite, sulfite or selenite, and with any H of its own as a proton beside it. In the end, in the model of the images, one Gaussian and its dipole were replaced, unless that gave a lower energy, by three Gaussian charges of either sign, at the defect's centre and 4 Å above and below it, which add up to its own and are fitted to the far atoms' potential. The forms were then ranked again. HSE06 relaxed the lowest of them, and further starts. Each charge's lowest state was then solved again with a free spin and a search for lower electronic states. A charge counts only if it stays at the defect, and its periodic images are removed by this study's own solution of Komsa and Pasquarello's model for layered dielectrics. The single points are only of the charges that HSE06 holds. So small a cell can't show a shallow level. A layer's band edges are calculated apart, in the same functional on a k-mesh, and lined up by the potential at its inner atoms. They are the bulk material's, and lack a thin layer's confinement, though a monolayer's are those of the lone sheet. A crystal's have r²SCAN's shift from spin–orbit coupling, which nothing else has, and a glass's lie in the tails of its bands. No energy has vibrations or temperature.", "known_errors": "Against 10 measured activation energies of H₂'s reaction with dangling bonds and of the H's loss, with zero-point terms, HSE06 was 0.35 eV off on average (16% of their size). That missed our marks, but beat predicting no change between like cases. The others' mean misses were: HISS 0.36 eV (17%), r²SCAN 0.39 eV (18%). At the Si and Ge of a channel, its barriers counted from H₂ in the gas were on average 0.33 eV too low (21%), and its energies to free an H atom 0.48 eV too high (18%). Some of the measured barriers count from H₂ dissolved in the oxide, which could move that first error by 0.1 eV (6%) either way. Those are all in Si, SiGe, SiC or SiO₂, and no other material's, passivant's or step's energy was checked. r²SCAN's anharmonic X–H stretches were on average 2.6% from 12 measured ones, some of them on free surfaces. That failed our check, as it did no better between like cases than predicting no change. Against 10 measured levels of dangling bonds at Si and SiC under SiO₂, HSE06 was 0.58 eV off on average (28% of the gap). That failed our check, as it did no better between like cases than predicting no change. On Si its +1/0 levels were on average 0.31 eV too low (28%), and its 0/−1 levels 0.13 eV too high (12%). On SiC those of a C adatom over a second-layer C, which may not be the measured centre, were 2.01 eV too high (62%). Against 46 measured levels of main-group defects in bulk crystals, placed in the middle of such stacks' channels, HSE06 gave a value for 43, and was 0.13 eV off on average (7% of the gap). That missed our marks, but beat predicting no change between like cases. Against 24 measured levels of transition metals placed likewise, HSE06 was 0.18 eV off on average (13% of the gap). That passed our check. Against 9 measured levels in insulators, which are less surely assigned, HSE06 gave a value for 7, and was 0.54 eV off on average (8% of the insulator's calculated gap), mostly too low. That missed our marks, but beat predicting no change between like cases. Against 36 measured valence offsets at insulators, HSE06 was 0.73 eV off on average (36% of their size), mostly too low. That missed our marks, but beat predicting no change between like cases. HSE06's isotropic hyperfine couplings were a median of 22% from 9 measured ones. That missed our marks, but beat predicting no change between like cases. A 4×4 k-mesh moved r²SCAN's formation energies of seven defects by up to 0.03 eV (about 1%) in a stack on Si that is 12 Å wide, and a Si vacancy's by 0.18 eV (about 5%) in one of 11 Å. The search for forms had one round unless the method says two, and it can miss a lower one, above all in a glass. After one round, a harder search put some charge over 0.1 eV lower in r²SCAN in 18 of 70 random defects, by 0.55 eV on average (19% of those formation energies) and up to 1.3. After two, a third round did so in 8 of 50 others, by 0.47 eV on average (23% of those formation energies) and up to 1.0. A state with fewer than two unpaired electrons had our DFT code's light search for lower electronic states, and its standard one lowered none of 180 such states. In 139 defects, VASP's r²SCAN levels on the same structures differed by 0.02 eV on average (0.8% of the first layer's HSE06 gap). In 73 cases drawn at random, a wider search from another seed found a passivated form over 0.1 eV lower in r²SCAN for 21, by up to 3.44 eV (74% of its binding energy). In 69 cases, VASP's r²SCAN binding energy on the same structures differed by 0.03 eV on average (0.5%).", "notes": ["In HSE06's charge +6 the group has come apart, as H200 has left it.", "In HSE06's charge +5 the group has come apart, as H200 has left it.", "In HSE06's charge +4 the group has come apart, as H200 has left it.", "In HSE06's charge +6, +5, +4 and +3 the passivated vacancy has moved or spread, by the test that the bare one has. Such a charge's energies and levels include that rearrangement.", "Where a charge has rebonded, that goes into its binding and reaction energies too.", "At a level outside the gap of monolayer MoS₂, one of the two charges would in time give its carrier to those bands. It stays at the defect here, since this thin cell's gap is wider or its own atoms hold it.", "Bare: In HSE06's charge +2 every held start rebonded, so that the defect left the site at which it was made, or spread into the glass. A level to a charge that stayed includes that rearrangement, which needn't be undone when the carrier returns.", "Bare: In HSE06's charge 0 a neighbouring S has moved into the vacant site and left its own, which makes another defect. So a level between such a charge and another joins two different defects.", "Bare: In HSE06's charge 0 the whole sheet has slid along the film, as only so small a cell allows. That is in its energy.", "Bare: No vacancy was annealed. An ionic glass can close up around an ionised one, so charge +2 may reach lower forms, which would raise its levels. In two bulk cells of amorphous IGZO, anneals gained 0.5 to 0.9 eV, though much of that may have been the glass's own ageing.", "Bare: The defect may have further levels in its own layer's wider gap, since a charge whose orbital lies in the bands of monolayer MoS₂ can't be kept on it here.", "With the passivant: In HSE06 these atoms have left their sites in the clean stack, by up to 2.3 Å: in charge +6, +5, +3 and +2, N199 and O95; in charge +4, N199. The energies and levels of such a charge include that rearrangement.", "With the passivant: In HSE06's charge +6 the stack has rebonded well beyond the defect, and an atom over 5 Å away has moved by over 1 Å. Its energy and levels include that rearrangement.", "With the passivant: In HSE06's charge +5 the whole sheet has slid along the film, as only so small a cell allows. That is in its energy.", "With the passivant: The defect may have further levels in its own layer's wider gap, since a charge whose orbital lies in the bands of monolayer MoS₂ can't be kept on it here.", "Bare: In HSE06's charge 0 the atoms that have moved or rebonded reach nearly or right across the cell, so that form may need its own periodic images. "], "conventions": "Edges, levels and orbitals count from each functional's own valence edge of monolayer MoS₂, where that layer comes nearest to the bare defect. A built-in field makes that edge vary with depth, which moves any energy that changes the charge. A binding energy is what it takes to remove the passivant, and a reaction energy is negative where passivation gives energy off. An energy at an edge or at mid-gap has the Fermi level there in monolayer MoS₂, and each defect in its lowest held charge. Atoms keep their numbers in the clean stack, added ones follow those, and z runs across the layers. Each near atom is at its periodic image nearest the defect, so a bond may cross the cell's edge. An IAO charge is an atom's charge in our DFT code's intrinsic atomic orbitals.", "band_edges_eV": {"HSE06": {"monolayer MoS₂": {"valence": 0.0, "conduction": 2.12}, "amorphous HfO₂": {"valence": -0.83, "conduction": 4.73}}, "HISS": {"monolayer MoS₂": {"valence": 0.0, "conduction": 2.14}, "amorphous HfO₂": {"valence": -1.26, "conduction": 5.1}}, "TASK": {"monolayer MoS₂": {"valence": 0.0, "conduction": 1.76}, "amorphous HfO₂": {"valence": -0.36, "conduction": 4.95}}, "r²SCAN": {"monolayer MoS₂": {"valence": 0.0, "conduction": 1.73}, "amorphous HfO₂": {"valence": -0.42, "conduction": 3.99}}}, "binding_energy_eV": {"against a free NH radical": {"with both in charge +2": {"HSE06": 2.57, "HISS": 2.07, "r²SCAN": 2.61}, "with both in charge 0": {"HSE06": 6.33, "r²SCAN": 5.93}, "at the valence edge": {"HSE06": 4.31, "HISS": 4.14, "r²SCAN": 2.63}, "at mid-gap": {"HSE06": 2.57, "HISS": 2.07, "r²SCAN": 2.61}, "at the conduction edge": {"HSE06": 4.11, "HISS": 3.44, "r²SCAN": 4.11}}}, "reaction_energy_at_mid-gap_eV": {"exchanging atoms with N₂ molecules and H₂ molecules": {"HSE06": 0.9, "HISS": 1.24, "r²SCAN": 0.85}, "from NH₃, giving off H₂": {"HSE06": 2.02, "HISS": 2.46, "r²SCAN": 1.84}}, "effect on the gap of monolayer MoS₂": {"bare, it has the charge +2 across the gap, as a fixed charge or an ionised donor; with the passivant, it has a deep level in the gap, though the search didn't reach charge +8, which may be lower": ["HSE06", "HISS", "TASK", "r²SCAN"]}, "lowest_held_charges_as_the_Fermi_level_rises_through_that_gap": {"bare": {"HSE06": ["+2"], "HISS": ["+2"], "TASK": ["+2"], "r²SCAN": ["+2"]}, "passivated": {"HSE06": ["+6", "+2", "0"], "HISS": ["+6", "+2", "0"], "TASK": ["+6", "+2", "0"], "r²SCAN": ["+6", "+2", "0"]}}, "charge_transition_levels_eV": {"bare": {"+2/0": {"HSE06": 3.23, "TASK": 2.9, "r²SCAN": 2.64}}, "passivated": {"+6/+5, which are never the lowest together in HSE06": {"HSE06": 0.69, "HISS": 0.73, "TASK": 0.75, "r²SCAN": 0.39}, "+6/+2": {"HSE06": 0.44, "HISS": 0.52, "TASK": 0.05, "r²SCAN": 0.0}, "+5/+4, which are never the lowest together in HSE06": {"HSE06": 0.73, "HISS": 0.89, "TASK": 0.1, "r²SCAN": 0.14}, "+4/+3, which are never the lowest together in HSE06": {"HSE06": 0.59, "HISS": 0.72, "TASK": -0.12, "r²SCAN": -0.14}, "+3/+2, which are never the lowest together in HSE06": {"HSE06": -0.26, "HISS": -0.26, "TASK": -0.5, "r²SCAN": -0.37}, "+2/+1, which are never the lowest together in HSE06": {"HSE06": 1.9, "HISS": 1.92, "TASK": 1.84, "r²SCAN": 1.4}, "+2/0": {"HSE06": 1.35, "HISS": 1.46, "TASK": 1.25, "r²SCAN": 0.98}, "+1/0, which are never the lowest together in HSE06": {"HSE06": 0.8, "HISS": 1.0, "TASK": 0.65, "r²SCAN": 0.57}}}, "agreement_of_the_functionals": {"spread_of_the_binding_energy_at_mid-gap": "0.54 eV, or 21% of HSE06's binding energy", "all_give_the_reaction_with_the_elements_one_sign": true}, "bare_at_mid-gap_in_HSE06": [{"charge": "+2", "net_spin_moment_mu_B": 0, "atoms": [{"atom": "Hf69", "bonds_angstrom": {"O129": 1.959, "O190": 2.096, "O95": 2.114, "O124": 2.138, "O178": 2.187, "O166": 2.296}, "iao_charge": 1.61, "iao_charge_in_the_clean_stack": 1.56}, {"atom": "Hf75", "bonds_angstrom": {"O128": 1.949, "O166": 2.024, "O143": 2.033, "O95": 2.09, "O139": 2.105, "O132": 2.694}, "iao_charge": 1.52, "iao_charge_in_the_clean_stack": 1.46}, {"atom": "Hf52", "bonds_angstrom": {"O186": 2.05, "O174": 2.057, "O108": 2.079, "O168": 2.123, "O143": 2.133, "O159": 2.182}, "iao_charge": 1.58, "iao_charge_in_the_clean_stack": 1.61}, {"atom": "O95", "bonds_angstrom": {"Hf75": 2.09, "Hf69": 2.114, "Hf77": 2.18}, "bond_angles_degrees": [102.2, 107.4, 144.3], "iao_charge": -0.8, "iao_charge_in_the_clean_stack": -0.81}, {"atom": "Hf74", "bonds_angstrom": {"O99": 1.935, "O139": 1.972, "O144": 2.049, "O162": 2.068, "O98": 2.107}, "iao_charge": 1.55, "iao_charge_in_the_clean_stack": 1.54}, {"atom": "O143", "bonds_angstrom": {"Hf75": 2.033, "Hf67": 2.112, "Hf52": 2.133}, "bond_angles_degrees": [101.4, 121.4, 137.1], "iao_charge": -0.79, "iao_charge_in_the_clean_stack": -0.79}], "distances_across_the_defect_angstrom": {"Hf69–Hf75": 3.39}, "new_bonds_angstrom": {"Hf52–O143": 2.13, "Hf69–O95": 2.11, "Hf75–O132": 2.69}, "broken_bonds_angstrom": {"Hf52–O95": 3.86, "Hf74–O143": 3.5}, "largest_move_of_a_host_atom_angstrom": {"within 5 Å": 1.63, "beyond": 0.58}, "included_correction_for_periodic_images_eV": 0.28}], "passivated_in_HSE06": [{"charge": "+6", "net_spin_moment_mu_B": 0, "atoms": [{"atom": "N199", "bonds_angstrom": {"O95": 1.231, "O139": 1.239, "Hf75": 2.314}, "bond_angles_degrees": [114.0, 117.2, 128.3], "iao_charge": 0.35}, {"atom": "H200", "bonds_angstrom": {"O190": 0.976}, "iao_charge": 0.37}, {"atom": "Hf50", "bonds_angstrom": {"O152": 2.013, "O106": 2.052, "O179": 2.064, "O118": 2.09, "O107": 2.15, "O134": 2.163, "O115": 2.743}, "iao_charge": 1.52, "iao_charge_in_the_clean_stack": 1.5}, {"atom": "O151", "bonds_angstrom": {"Hf85": 2.01, "Hf71": 2.032, "Hf65": 2.177}, "bond_angles_degrees": [102.8, 114.4, 142.4], "iao_charge": -0.71, "iao_charge_in_the_clean_stack": -0.74}, {"atom": "Hf52", "bonds_angstrom": {"O174": 1.993, "O108": 2.041, "O186": 2.051, "O168": 2.124, "O159": 2.134, "O143": 2.687}, "iao_charge": 1.62, "iao_charge_in_the_clean_stack": 1.61}, {"atom": "O95", "bonds_angstrom": {"N199": 1.231, "Hf69": 2.299}, "bond_angles_degrees": [122.6], "iao_charge": -0.33, "iao_charge_in_the_clean_stack": -0.81}, {"atom": "Hf73", "bonds_angstrom": {"O105": 1.97, "O178": 2.017, "O157": 2.034, "O170": 2.036, "O124": 2.085}, "iao_charge": 1.57, "iao_charge_in_the_clean_stack": 1.51}, {"atom": "O141", "bonds_angstrom": {"Hf77": 2.152, "Hf58": 2.169, "Hf79": 2.235, "Hf63": 2.241}, "bond_angles_degrees": [90.0, 95.8, 98.2, 102.6, 103.4, 155.8], "iao_charge": -0.79, "iao_charge_in_the_clean_stack": -0.83}], "new_bonds_angstrom": {"Hf58–O159": 2.42, "Hf69–O95": 2.3, "Hf75–O99": 2.25, "Hf75–O132": 2.03, "Hf75–N199": 2.31, "Hf77–O121": 2.11, "Hf77–O141": 2.15, "Hf93–O130": 2.24, "O95–N199": 1.23, "O139–N199": 1.24, "O190–H200": 0.98}, "broken_bonds_angstrom": {"Hf50–O151": 3.07, "Hf52–O95": 4.47, "Hf73–O141": 3.36, "Hf75–O95": 3.23, "Hf75–O139": 3.04, "Hf77–O95": 3.65, "Hf77–O139": 3.24}, "largest_move_of_a_host_atom_angstrom": {"within 5 Å": 2.27, "beyond": 1.17}, "localised_orbitals": [{"eV": 1.76, "spin": "both", "filling": 0.0, "share_on_the_near_atoms": 0.92, "largest_shares": {"N199": 0.41, "O95": 0.2, "O139": 0.19}}], "included_correction_for_periodic_images_eV": 1.77}, {"charge": "+5", "net_spin_moment_mu_B": 1, "atoms": [{"atom": "N199", "bonds_angstrom": {"O95": 1.299, "O139": 1.34, "Hf75": 2.26}, "bond_angles_degrees": [112.3, 118.5, 121.0], "iao_charge": 0.12}, {"atom": "H200", "bonds_angstrom": {"O190": 0.974}, "iao_charge": 0.37}, {"atom": "Hf50", "bonds_angstrom": {"O152": 2.023, "O106": 2.049, "O179": 2.067, "O118": 2.078, "O107": 2.14, "O134": 2.172, "O115": 2.739}, "iao_charge": 1.52, "iao_charge_in_the_clean_stack": 1.5}, {"atom": "O151", "bonds_angstrom": {"Hf85": 2.007, "Hf71": 2.042, "Hf65": 2.174}, "bond_angles_degrees": [102.0, 114.8, 142.8], "iao_charge": -0.71, "iao_charge_in_the_clean_stack": -0.74}, {"atom": "Hf52", "bonds_angstrom": {"O174": 1.994, "O108": 2.045, "O186": 2.063, "O168": 2.097, "O159": 2.172, "O143": 2.502}, "iao_charge": 1.61, "iao_charge_in_the_clean_stack": 1.61}, {"atom": "O95", "bonds_angstrom": {"N199": 1.299, "Hf69": 2.1}, "bond_angles_degrees": [130.7], "iao_charge": -0.43, "iao_charge_in_the_clean_stack": -0.81}, {"atom": "Hf73", "bonds_angstrom": {"O105": 1.987, "O178": 2.009, "O157": 2.031, "O170": 2.051, "O124": 2.077, "O137": 2.814}, "iao_charge": 1.56, "iao_charge_in_the_clean_stack": 1.51}, {"atom": "O141", "bonds_angstrom": {"Hf58": 2.146, "Hf63": 2.185, "Hf77": 2.224, "Hf79": 2.278}, "bond_angles_degrees": [89.5, 97.8, 98.2, 103.5, 106.0, 152.6], "iao_charge": -0.79, "iao_charge_in_the_clean_stack": -0.83}], "new_bonds_angstrom": {"Hf52–O143": 2.5, "Hf58–O159": 2.43, "Hf69–O95": 2.1, "Hf73–O137": 2.81, "Hf75–O99": 2.21, "Hf75–O132": 2.06, "Hf75–N199": 2.26, "Hf77–O121": 2.19, "Hf77–O141": 2.22, "Hf93–O130": 2.24, "O95–N199": 1.3, "O139–N199": 1.34, "O190–H200": 0.97}, "broken_bonds_angstrom": {"Hf50–O151": 3.07, "Hf52–O95": 4.23, "Hf73–O141": 3.45, "Hf75–O95": 3.13, "Hf75–O139": 3.13, "Hf77–O95": 3.34, "Hf93–O180": 2.85}, "largest_move_of_a_host_atom_angstrom": {"within 5 Å": 2.04, "beyond": 0.87}, "hirshfeld_spins": {"N199": 0.53, "O95": 0.19, "O139": 0.15}, "hyperfine_couplings_MHz": [{"atom": "N199", "isotope": "N-14", "isotropic": 48.7, "principal_values": [11.4, 12.4, 122.3]}, {"atom": "O95", "isotope": "O-17", "isotropic": -23.3, "principal_values": [-85.7, 7.0, 9.0]}, {"atom": "O139", "isotope": "O-17", "isotropic": -25.5, "principal_values": [-78.7, -0.3, 2.5]}, {"atom": "Hf69", "isotope": "Hf-177", "isotropic": 7.5, "principal_values": [5.0, 5.4, 12.1]}], "localised_orbitals": [{"eV": -0.21, "spin": "up", "filling": 1.0, "share_on_the_near_atoms": 0.85, "largest_shares": {"N199": 0.39, "O95": 0.21, "O139": 0.18}}], "included_correction_for_periodic_images_eV": 1.06}, {"charge": "+4", "net_spin_moment_mu_B": 0, "atoms": [{"atom": "N199", "bonds_angstrom": {"O95": 1.438, "O166": 1.469, "Hf69": 2.195, "Hf75": 2.212}, "bond_angles_degrees": [66.7, 68.6, 99.0, 105.3, 110.6, 162.0], "iao_charge": -0.14}, {"atom": "H200", "bonds_angstrom": {"O183": 0.968}, "iao_charge": 0.38}, {"atom": "Hf52", "bonds_angstrom": {"O186": 2.052, "O108": 2.057, "O174": 2.058, "O143": 2.104, "O168": 2.122, "O159": 2.232}, "iao_charge": 1.58, "iao_charge_in_the_clean_stack": 1.61}, {"atom": "O95", "bonds_angstrom": {"N199": 1.438, "Hf69": 2.14, "Hf77": 2.28}, "bond_angles_degrees": [72.7, 122.6, 147.9], "iao_charge": -0.53, "iao_charge_in_the_clean_stack": -0.81}, {"atom": "Hf73", "bonds_angstrom": {"O105": 2.007, "O178": 2.007, "O170": 2.027, "O157": 2.057, "O124": 2.118, "O137": 2.567}, "iao_charge": 1.55, "iao_charge_in_the_clean_stack": 1.51}, {"atom": "O141", "bonds_angstrom": {"Hf58": 2.095, "Hf79": 2.115, "Hf63": 2.122}, "bond_angles_degrees": [102.9, 105.3, 150.9], "iao_charge": -0.79, "iao_charge_in_the_clean_stack": -0.83}, {"atom": "Hf74", "bonds_angstrom": {"O99": 1.979, "O139": 2.003, "O144": 2.03, "O162": 2.031, "O98": 2.051}, "iao_charge": 1.59, "iao_charge_in_the_clean_stack": 1.54}, {"atom": "O143", "bonds_angstrom": {"Hf67": 2.071, "Hf52": 2.104, "Hf75": 2.134}, "bond_angles_degrees": [100.7, 109.2, 150.1], "iao_charge": -0.8, "iao_charge_in_the_clean_stack": -0.79}], "new_bonds_angstrom": {"Hf52–O143": 2.1, "Hf58–O159": 2.47, "Hf69–O95": 2.14, "Hf69–N199": 2.2, "Hf73–O137": 2.57, "Hf75–O99": 2.18, "Hf75–O132": 2.14, "Hf75–N199": 2.21, "Hf93–O130": 2.28, "O95–N199": 1.44, "O166–N199": 1.47, "O183–H200": 0.97}, "broken_bonds_angstrom": {"Hf52–O95": 3.37, "Hf73–O141": 3.34, "Hf74–O143": 3.41, "Hf75–O95": 2.94}, "largest_move_of_a_host_atom_angstrom": {"within 5 Å": 1.24, "beyond": 0.63}, "included_correction_for_periodic_images_eV": 0.94}, {"charge": "+3", "net_spin_moment_mu_B": 1, "atoms": [{"atom": "N199", "bonds_angstrom": {"H200": 1.07, "S2": 1.592, "Hf69": 2.569}, "bond_angles_degrees": [101.6, 109.0, 147.4], "iao_charge": -0.64}, {"atom": "H200", "bonds_angstrom": {"N199": 1.07}, "iao_charge": 0.33}, {"atom": "Hf52", "bonds_angstrom": {"O186": 2.045, "O174": 2.07, "O108": 2.079, "O168": 2.122, "O143": 2.132, "O159": 2.182}, "iao_charge": 1.59, "iao_charge_in_the_clean_stack": 1.61}, {"atom": "O95", "bonds_angstrom": {"Hf75": 2.095, "Hf69": 2.127, "Hf77": 2.13}, "bond_angles_degrees": [104.4, 106.9, 147.4], "iao_charge": -0.79, "iao_charge_in_the_clean_stack": -0.81}, {"atom": "Hf74", "bonds_angstrom": {"O99": 1.937, "O139": 1.971, "O144": 2.046, "O162": 2.073, "O98": 2.097}, "iao_charge": 1.54, "iao_charge_in_the_clean_stack": 1.54}, {"atom": "O143", "bonds_angstrom": {"Hf75": 2.02, "Hf67": 2.101, "Hf52": 2.132}, "bond_angles_degrees": [102.1, 121.1, 136.7], "iao_charge": -0.77, "iao_charge_in_the_clean_stack": -0.79}], "new_bonds_angstrom": {"S2–N199": 1.59, "Hf52–O143": 2.13, "Hf69–O95": 2.13, "Hf69–N199": 2.57, "Hf75–O132": 2.64, "N199–H200": 1.07}, "broken_bonds_angstrom": {"Hf52–O95": 3.71, "Hf74–O143": 3.49}, "largest_move_of_a_host_atom_angstrom": {"within 5 Å": 1.48, "beyond": 0.96}, "hirshfeld_spins": {"N199": 0.5, "Mo9": 0.18, "S2": 0.08}, "hyperfine_couplings_MHz": [{"atom": "N199", "isotope": "N-14", "isotropic": 24.8, "principal_values": [-5.4, -5.0, 84.8]}, {"atom": "H200", "isotope": "H-1", "isotropic": -35.4, "principal_values": [-66.1, -42.8, 2.8]}, {"atom": "O190", "isotope": "O-17", "isotropic": -9.5, "principal_values": [-21.2, -3.7, -3.5]}, {"atom": "S2", "isotope": "S-33", "isotropic": -17.7, "principal_values": [-21.1, -19.8, -12.2]}], "localised_orbitals": [{"eV": 0.12, "spin": "down", "filling": 0.0, "share_on_the_near_atoms": 0.79, "largest_shares": {"N199": 0.36, "Mo9": 0.13, "S2": 0.09, "Mo6": 0.07}}], "included_correction_for_periodic_images_eV": 0.69}, {"charge": "+2", "net_spin_moment_mu_B": 0, "atoms": [{"atom": "N199", "bonds_angstrom": {"H200": 1.033, "S2": 1.579, "Hf69": 2.402}, "bond_angles_degrees": [101.3, 106.9, 148.1], "iao_charge": -0.92}, {"atom": "H200", "bonds_angstrom": {"N199": 1.033}, "iao_charge": 0.31}, {"atom": "Hf52", "bonds_angstrom": {"O186": 2.049, "O174": 2.066, "O108": 2.076, "O168": 2.124, "O143": 2.14, "O159": 2.188}, "iao_charge": 1.59, "iao_charge_in_the_clean_stack": 1.61}, {"atom": "O95", "bonds_angstrom": {"Hf75": 2.08, "Hf77": 2.112, "Hf69": 2.137}, "bond_angles_degrees": [105.1, 105.8, 149.1], "iao_charge": -0.79, "iao_charge_in_the_clean_stack": -0.81}, {"atom": "Hf74", "bonds_angstrom": {"O99": 1.935, "O139": 1.975, "O144": 2.053, "O162": 2.07, "O98": 2.094}, "iao_charge": 1.54, "iao_charge_in_the_clean_stack": 1.54}, {"atom": "O143", "bonds_angstrom": {"Hf75": 2.019, "Hf67": 2.101, "Hf52": 2.14}, "bond_angles_degrees": [102.1, 123.5, 134.3], "iao_charge": -0.77, "iao_charge_in_the_clean_stack": -0.79}], "new_bonds_angstrom": {"S2–N199": 1.58, "Hf52–O143": 2.14, "Hf69–O95": 2.14, "Hf69–N199": 2.4, "Hf75–O132": 2.73, "N199–H200": 1.03}, "broken_bonds_angstrom": {"Hf52–O95": 3.59, "Hf74–O143": 3.47}, "largest_move_of_a_host_atom_angstrom": {"within 5 Å": 1.38, "beyond": 0.94}, "included_correction_for_periodic_images_eV": 0.31, "near_atoms_angstrom": {"O95": [-0.05, 0.44, 1.48], "N199": [-0.99, -1.31, -0.61], "Hf69": [0.28, -1.67, 1.4], "H200": [-1.9, -1.72, -0.34], "S2": [-1.0, -1.15, -2.18], "S10": [0.57, 1.66, -2.09], "Hf77": [0.72, 2.4, 1.36], "Hf75": [-2.09, 0.67, 1.83], "O124": [2.37, -1.14, 1.33], "O139": [-1.48, 2.55, 1.09], "O183": [2.51, 1.66, 0.98], "O166": [-1.8, -1.24, 2.39], "S7": [2.18, -1.11, -2.13], "O128": [-3.52, 0.25, 0.54], "O190": [-0.87, -3.44, 1.15], "Mo9": [-1.01, 0.75, -3.65], "O129": [0.41, -2.11, 3.38], "Mo6": [0.61, -2.05, -3.67], "O143": [-1.72, 1.42, 3.67], "Mo20": [2.16, 0.73, -3.65], "O168": [0.88, 2.87, 3.31], "Hf74": [-2.9, 3.85, 1.5], "Hf52": [0.04, 1.67, 4.85], "O99": [-4.39, 2.62, 1.56], "O108": [-0.72, -0.17, 5.44], "O98": [-1.61, 5.37, 2.15], "O159": [2.11, 1.89, 5.53], "O174": [-1.26, 3.25, 5.19], "O144": [-3.2, 4.08, 3.52], "Hf67": [-3.19, 2.32, 4.87], "O162": [-3.38, -5.46, 0.38], "O186": [-0.02, 1.78, 6.9]}}, {"charge": "+1", "net_spin_moment_mu_B": 1, "atoms": [{"atom": "N199", "bonds_angstrom": {"H200": 1.016, "Hf69": 2.167, "Hf75": 2.216}, "bond_angles_degrees": [96.6, 118.8, 137.6], "iao_charge": -0.66}, {"atom": "H200", "bonds_angstrom": {"N199": 1.016}, "iao_charge": 0.28}], "new_bonds_angstrom": {"Hf69–N199": 2.17, "Hf75–N199": 2.22, "N199–H200": 1.02}, "largest_move_of_a_host_atom_angstrom": {"within 5 Å": 0.27, "beyond": 0.26}, "hirshfeld_spins": {"N199": 0.7}, "hyperfine_couplings_MHz": [{"atom": "N199", "isotope": "N-14", "isotropic": 32.4, "principal_values": [-6.3, -5.2, 108.6]}, {"atom": "H200", "isotope": "H-1", "isotropic": -52.1, "principal_values": [-99.3, -58.3, 1.4]}, {"atom": "S2", "isotope": "S-33", "isotropic": 74.7, "principal_values": [69.7, 71.3, 83.2]}, {"atom": "O95", "isotope": "O-17", "isotropic": -30.6, "principal_values": [-54.3, -18.8, -18.6]}], "localised_orbitals": [{"eV": 1.6, "spin": "down", "filling": 0.0, "share_on_the_near_atoms": 0.83, "largest_shares": {"N199": 0.51}}], "included_correction_for_periodic_images_eV": 0.08}, {"charge": "0", "net_spin_moment_mu_B": 0, "atoms": [{"atom": "N199", "bonds_angstrom": {"H200": 1.011, "Hf69": 2.123, "Hf75": 2.125, "Hf77": 2.501}, "bond_angles_degrees": [82.5, 98.2, 112.1, 118.1, 119.2, 120.0], "iao_charge": -0.94}, {"atom": "H200", "bonds_angstrom": {"N199": 1.011}, "iao_charge": 0.24}], "new_bonds_angstrom": {"Hf69–N199": 2.12, "Hf75–N199": 2.13, "Hf77–N199": 2.5, "N199–H200": 1.01}, "largest_move_of_a_host_atom_angstrom": {"within 5 Å": 0.19, "beyond": 0.1}, "localised_orbitals": [{"eV": -0.67, "spin": "both", "filling": 1.0, "share_on_the_near_atoms": 0.51, "largest_shares": {"N199": 0.23, "O99": 0.13, "O143": 0.07, "O139": 0.06}}, {"eV": -0.3, "spin": "both", "filling": 1.0, "share_on_the_near_atoms": 0.78, "largest_shares": {"N199": 0.46}}], "included_correction_for_periodic_images_eV": 0.0}], "hydrogen's_vibrations_in_r²SCAN": {"charge": "+2", "stretches_with_only_that_bond's_atoms_moving_per_cm": [{"bond": "N199–H200", "length_angstrom": 1.038, "with_H": {"harmonic": 3130, "anharmonic_fundamental": 2877}, "with_D": {"harmonic": 2287, "anharmonic_fundamental": 2155}}]}, "higher_forms_with_the_passivant": {"charge +6": {"r²SCAN": [{"eV_higher": 0.05, "net_spin_moment_mu_B": 0, "new_bonds_angstrom": {"Hf58–O159": 2.38, "Hf69–O95": 2.28, "Hf75–O99": 2.26, "Hf75–O132": 2.03, "Hf75–N199": 2.32, "Hf77–O121": 2.12, "Hf77–O141": 2.16, "Hf80–O147": 2.47, "Hf93–O130": 2.25, "O95–N199": 1.24, "O139–N199": 1.26, "O190–H200": 0.98}, "broken_bonds_angstrom": {"Hf50–O151": 3.07, "Hf52–O95": 4.4, "Hf73–O141": 3.38, "Hf75–O95": 3.24, "Hf75–O139": 3.08, "Hf77–O95": 3.61, "Hf77–O139": 3.12}}, {"eV_higher": 0.4, "net_spin_moment_mu_B": 0, "new_bonds_angstrom": {"Hf59–O128": 2.25, "Hf69–O95": 2.16, "Hf69–N199": 2.38, "Hf73–O137": 2.6, "Hf74–O138": 2.19, "Hf75–O99": 2.05, "Hf75–O132": 2.05, "Hf83–O143": 2.09, "Hf92–O145": 2.37, "Hf93–O130": 2.24, "O95–H200": 1.39, "O143–H200": 1.05, "O166–N199": 1.27, "O190–N199": 1.3}, "broken_bonds_angstrom": {"Hf52–O143": 3.64, "Hf59–O155": 3.52, "Hf63–O190": 3.62, "Hf67–O143": 4.01, "Hf69–O166": 3.49, "Hf73–O141": 3.24, "Hf74–O143": 4.63, "Hf75–O95": 3.68, "Hf79–O169": 2.95, "Hf83–O166": 4.41, "Hf92–O174": 3.62, "Hf93–O180": 3.2, "Hf94–O144": 3.23}}, {"eV_higher": 5.87, "net_spin_moment_mu_B": 0, "new_bonds_angstrom": {"S7–Hf69": 2.8, "Hf63–O129": 2.67, "Hf69–O95": 2.08, "Hf69–N199": 2.07, "Hf73–O95": 2.39, "Hf75–O99": 2.33, "Hf75–O132": 2.05, "Hf77–O121": 2.34, "Hf83–O143": 2.32, "Hf89–O166": 2.58, "Hf93–O130": 2.41, "O95–O129": 1.47, "O166–N199": 1.39, "O183–H200": 0.98, "O190–N199": 1.48}, "broken_bonds_angstrom": {"Hf52–O95": 4.09, "Hf67–O143": 3.62, "Hf69–O129": 3.01, "Hf69–O166": 3.35, "Hf74–O143": 4.28, "Hf75–O95": 4.62, "Hf77–O95": 4.63, "Hf92–O174": 3.29, "Hf93–O180": 2.93}}]}, "charge +4": {"HSE06": [{"eV_higher": 0.12, "net_spin_moment_mu_B": 0, "new_bonds_angstrom": {"Hf52–O143": 2.1, "Hf58–O159": 2.44, "Hf69–O95": 2.13, "Hf69–N199": 2.17, "Hf73–O137": 2.53, "Hf75–O99": 2.17, "Hf75–O132": 2.15, "Hf75–N199": 2.2, "Hf93–O130": 2.28, "O95–N199": 1.43, "O124–H200": 0.98, "O166–N199": 1.48}, "broken_bonds_angstrom": {"Hf50–O151": 3.03, "Hf52–O95": 3.45, "Hf73–O141": 3.31, "Hf74–O143": 3.36, "Hf75–O95": 2.94}}], "r²SCAN": [{"eV_higher": 0.27, "net_spin_moment_mu_B": 0, "new_bonds_angstrom": {"Hf58–O159": 2.44, "Hf69–O95": 2.13, "Hf69–N199": 2.18, "Hf73–O137": 2.51, "Hf75–O99": 2.18, "Hf75–O132": 2.16, "Hf75–N199": 2.2, "Hf93–O130": 2.29, "O95–N199": 1.45, "O124–H200": 0.98, "O166–N199": 1.53}, "broken_bonds_angstrom": {"Hf52–O95": 3.46, "Hf73–O141": 3.3, "Hf74–O143": 3.39, "Hf75–O95": 2.94}}, {"eV_higher": 0.36, "net_spin_moment_mu_B": 0, "new_bonds_angstrom": {"Hf58–O159": 2.57, "Hf69–O95": 2.29, "Hf69–N199": 2.31, "Hf73–O137": 2.79, "Hf75–O99": 2.21, "Hf75–O132": 2.1, "Hf77–N199": 2.28, "Hf93–O130": 2.28, "O95–N199": 1.26, "O124–H200": 0.97}, "broken_bonds_angstrom": {"Hf52–O95": 3.15, "Hf69–O124": 3.3, "Hf73–O141": 3.18, "Hf74–O143": 3.26, "Hf75–O95": 3.28}}, {"eV_higher": 0.67, "net_spin_moment_mu_B": 0, "new_bonds_angstrom": {"Hf58–O159": 2.51, "Hf69–O95": 2.29, "Hf69–N199": 2.25, "Hf75–O99": 2.3, "Hf75–O132": 2.09, "Hf77–N199": 2.27, "Hf93–O130": 2.29, "O95–N199": 1.26, "O183–H200": 0.97}, "broken_bonds_angstrom": {"Hf52–O95": 3.05, "Hf73–O141": 3.19, "Hf74–O143": 3.33, "Hf75–O95": 3.16}}, {"eV_higher": 1.04, "net_spin_moment_mu_B": 0, "new_bonds_angstrom": {"Hf58–O159": 2.41, "Hf69–O95": 2.13, "Hf75–O99": 2.27, "Hf75–O132": 2.21, "Hf75–N199": 2.29, "Hf77–O121": 2.2, "Hf77–O141": 2.28, "Hf93–O130": 2.27, "O95–N199": 1.47, "O139–N199": 1.41, "O190–H200": 0.98}, "broken_bonds_angstrom": {"Hf50–O151": 3.1, "Hf52–O95": 3.84, "Hf70–O155": 3.04, "Hf73–O141": 3.42, "Hf75–O139": 3.26, "Hf77–O95": 3.66}}]}, "charge +3": {"r²SCAN": [{"eV_higher": 0.36, "net_spin_moment_mu_B": 1, "new_bonds_angstrom": {"Hf69–O95": 2.22, "Hf69–N199": 2.2, "Hf75–O99": 2.4, "Hf75–O132": 2.13, "Hf77–N199": 2.23, "Hf93–O130": 2.32, "O95–N199": 1.39, "O183–H200": 0.97}, "broken_bonds_angstrom": {"Hf52–O95": 2.96, "Hf73–O141": 3.06, "Hf74–O143": 3.49, "Hf75–O95": 3.0}}]}, "charge +2": {"r²SCAN": [{"eV_higher": 0.22, "net_spin_moment_mu_B": 0, "new_bonds_angstrom": {"S2–N199": 1.6, "Hf69–O95": 2.14, "Hf69–N199": 2.34, "Hf75–O132": 2.44, "Hf89–O166": 2.69, "N199–H200": 1.02}, "broken_bonds_angstrom": {"Hf52–O95": 3.56, "Hf74–O143": 3.6}}, {"eV_higher": 0.46, "net_spin_moment_mu_B": 0, "new_bonds_angstrom": {"S2–N199": 1.59, "Hf58–O159": 2.46, "Hf69–N199": 2.28, "Hf75–N199": 2.35, "Hf77–O121": 2.43, "O183–H200": 0.97}}, {"eV_higher": 1.08, "net_spin_moment_mu_B": 0, "new_bonds_angstrom": {"Hf69–O95": 2.3, "Hf69–N199": 2.19, "Hf75–N199": 2.16, "Hf77–N199": 2.3, "Hf89–O166": 2.76, "O95–N199": 1.56, "O183–H200": 0.98}, "broken_bonds_angstrom": {"Hf74–O143": 3.45}}, {"eV_higher": 1.3, "net_spin_moment_mu_B": 0, "new_bonds_angstrom": {"Hf69–O95": 2.3, "Hf69–N199": 2.18, "Hf75–O132": 2.8, "Hf75–N199": 2.18, "Hf77–N199": 2.32, "Hf89–O166": 2.77, "O95–N199": 1.56, "O128–H200": 0.98}, "broken_bonds_angstrom": {"Hf74–O143": 3.48}}]}, "charge +1": {"r²SCAN": [{"eV_higher": 0.27, "net_spin_moment_mu_B": 1, "new_bonds_angstrom": {"S2–N199": 1.62, "Hf69–O95": 2.14, "Hf69–N199": 2.32, "Hf75–O132": 2.76, "Hf89–O166": 2.79, "N199–H200": 1.04}, "broken_bonds_angstrom": {"Hf52–O95": 3.46, "Hf74–O143": 3.45}}, {"eV_higher": 0.56, "net_spin_moment_mu_B": 1, "new_bonds_angstrom": {"Hf69–N199": 2.19, "Hf75–O99": 2.38, "Hf75–O132": 2.19, "Hf77–N199": 2.32, "Hf92–O145": 2.57, "N199–H200": 1.02}, "broken_bonds_angstrom": {"Hf75–O95": 3.23, "Hf92–O174": 3.09}}, {"eV_higher": 0.77, "net_spin_moment_mu_B": 1, "new_bonds_angstrom": {"Hf69–N199": 2.15, "Hf75–N199": 2.14, "Hf77–N199": 2.5, "O183–H200": 0.99}}]}}, "run_times": ["r²SCAN relaxation in our DFT code, 9 runs (197 to 198 atoms): 98 to 1,259 s each on 16 vCPUs (AMD EPYC).", "search of the defect's forms with the learned potential PET-MAD, 5 runs (197 to 199 atoms): 145 to 500 s each on 16 vCPUs (AMD EPYC, Intel Xeon).", "r²SCAN single point with a search for lower states in our DFT code, 3 runs (197 to 198 atoms): 433 to 791 s each on 16 vCPUs (AMD EPYC).", "r²SCAN rough single points on the proposed forms in our DFT code, 8 runs (197 to 199 atoms): 27 to 222 s each on 16 vCPUs (AMD EPYC, AMD EPYC 9755, Intel Xeon 6975P-C).", "relaxations with a learned potential, and not DFT, 18 runs (197 to 199 atoms): 6 to 34 s each on one shared H100.", "HSE06 relaxation in our DFT code, 3 runs (197 to 198 atoms): 648 to 1,889 s each on 16 vCPUs (AMD EPYC).", "HSE06 single point with a search for lower states in our DFT code, 3 runs (197 to 198 atoms): 58 to 70 s each on one H200.", "HSE06 relaxation in our DFT code, 2 runs (197 atoms): 26 to 103 s each on one H200.", "r²SCAN relaxation in our DFT code, 70 runs (198 to 199 atoms): 14 to 65 s each on one H100.", "r²SCAN single point with a search for lower states in our DFT code, 8 runs (199 atoms): 16 to 27 s each on one H100.", "HSE06 relaxation in our DFT code, 11 runs (199 atoms): 23 to 57 s each on one H100.", "HSE06 single point with a search for lower states in our DFT code, 7 runs (199 atoms): 49 to 74 s each on one H100.", "HISS single point with a search for lower states in our DFT code, 2 runs (197 atoms): 81 to 287 s each on one H200.", "HISS single point with a search for lower states in our DFT code, 8 runs (198 to 199 atoms): 80 to 114 s each on one H100.", "TASK single point with a search for lower states in our DFT code, 3 runs (197 to 198 atoms): 451 to 1,059 s each on 16 vCPUs (AMD EPYC).", "TASK single point with a search for lower states in our DFT code, 7 runs (199 atoms): 16 to 28 s each on one H100.", "r²SCAN displacements of hydrogen in our DFT code (199 atoms): 680 s on 16 vCPUs (AMD EPYC 9755)."]}